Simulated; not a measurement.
{"formula": "RbZn2(BO3)Cl2", "space_group": "R32", "property": "point defect", "of": {"defect": "B vacancy"}, "method": {"name": "r²SCAN supercell at one k-point, searched from several starting structures in PBEsol, corrected for its size, and set against HSE06's band edges", "program": "VASP 6.6.1, with our DFT code for the band edges and the permittivity, and pydefect 0.10.1 for the correction"}, "notes": ["Charges from +3 to −3 were calculated, in a supercell of 54 atoms whose images lie 9.9 Å apart. There, at one mean-value k-point, away from Γ, VASP relaxed 32 defect structures with PBEsol, and then, with r²SCAN, the best at each charge that the defect held. A relaxation stops, often at its first step in the second functional, once it is predicted to gain under 4 meV more in the first or 8 meV in the second, and that gain is counted. One that runs out of steps may have up to 50 meV left. The size correction (after Kumagai and Oba) uses a static permittivity of 4.5 to 5.2 by axis.", "At a charge of −1 or above, the vacancy's holes can bond the anions around it in many ways. So further starting structures brought those anions together, or moved one towards the empty site. The most promising new structures, if any, were also relaxed in r²SCAN, and count where it finds them clearly lower. A still lower one isn't ruled out.", "Only the nearest neighbours are listed, so longer bonds may be left out.", "The remaining notes are on the crystal's structure and ground state.", "The gap in r²SCAN is typically 20 to 30% too narrow, by our tests."], "caution": "Some of these results are doubtful; see the notes after them.", "values": {"stable_charges": null, "transition_levels": null, "formation_energy_with_fermi_level_at_valence_band_top_eV": null, "formation_energy_with_fermi_level_in_mid_gap_eV": null}, "structure": {"cell": {"a": 4.972, "c": 27.379}, "sites": [["Rb", "3a", 0, 0, 0], ["Zn", "6c", 0, 0, 0.1926], ["B", "3b", 0, 0, 0.5], ["O", "9e", 0.7236, 0, 0.5], ["Cl", "6c", 0, 0, 0.275]], "relaxed_in": "r²SCAN", "starting_structure": "a calculated one from the Open Quantum Materials Database"}, "ground_state": {"method": "r²SCAN", "program": "our DFT code", "energy_above_hull_meV_per_atom": 0, "magnetic_order": "none"}, "notes_on_the_results": {"notes": ["The band edges are HSE06's, by our DFT code, 5.6 eV apart. Aligned by the mean electrostatic potential, HSE06's valence-band top lies 0.90 eV below r²SCAN's, and its conduction-band bottom 0.34 eV above r²SCAN's, whose gap is 4.37 eV with the supercell's settings. Unless it is said below, a deep level stays put while those edges move, so its depth changes by that edge's shift.", "The defect's levels aren't settled, since at a charge of −2 and −3 the whole cell rearranged. Started from the same rearrangement, the perfect supercell gains nothing that matters in PBEsol, so the rearrangement is the defect's own, and reaches too far for this cell.", "The study goes on without counting those runs of the defect, so none of the numbers below is settled. That leaves no calculated state at a charge of −2 and −3, though one there may be stable. It may lie far lower, so any formation energy below may be far too high, and any charge beyond those that were calculated is a guess. As the Fermi level rises through the gap, the defect's charge goes from +2 to +1, then 0, then −1. (+2/+1) lies 0.73 eV above the valence-band top and 4.88 eV below the conduction-band bottom. (+1/0) lies 2.14 eV above the valence-band top and 3.46 eV below the conduction-band bottom. (0/−1) lies 2.40 eV above the valence-band top and 3.21 eV below the conduction-band bottom.", "At a charge of −1, one Zn atom nearby moves 1.2 Å towards the site, and then has 3 O at 1.89 to 2.19 Å and 1 Cl at 2.26 Å, and two O have formed a bond of 1.51 Å. At a charge of 0, with one unpaired electron and 91% of the atoms' spin on two O, one O atom nearby moves 1.4 Å, and then has 1 O at 1.35 Å. At a charge of +1, one O atom nearby moves 1.6 Å, into the empty site, and then has 2 O at 1.43 to 1.49 Å. At a charge of +2, with one unpaired electron and 94% of the atoms' spin on three O, one O atom nearby moves 1.4 Å, into the empty site, and then has 2 O at 1.36 Å.", "Formation energy, not settled: 4.81 eV with the Fermi level in mid-gap (2.34 eV at the valence-band top and 2.01 eV at the conduction-band bottom), under the conditions of growth that favour the defect most, with a chemical potential, counted from the element at 0 K, of −5.05 eV for B, in equilibrium with O₂ gas at 1000 K and 1 bar, solid ZnO from the Materials Project and solid Rb₂ZnCl₄ from the Materials Project. Under the conditions that favour it least, it costs 3.40 eV more.", "At a charge of 0 the defect can capture an electron from the conduction-band bottom, which frees 3.21 eV. Its luminescence isn't settled, since its levels aren't, so these numbers are only for information. The atoms then move, by 9.2 amu^½ Å in mass-weighted distance, and give 1.98 eV to phonons, so the emission peaks at 1.23 eV. Of that relaxation, 0.39 eV is the correction for the cell's size, mostly for the ions' polarisation beyond it. The motion and its forces are only those within the cell. By the forces that set off that motion, the phonons' mean energy is 72 meV, and so the Huang–Rhys factor is 28. That makes the band 0.89 eV wide at half its height in the cold, and 0.94 eV at 300 K. The two states' parabolas cross 0.19 eV up, which is the classical barrier to capture without light. Any error in HSE06's gap passes into these energies.", "These further numbers aren't settled. States at a charge of −2 and −3 aren't counted, since the whole cell rearranged. If they are counted, then by r²SCAN's own states, at +3, +2, +1, 0, −1, −2 and −3, (−1/−2) lies 2.77 eV below the conduction-band bottom, and (−2/−3) lies 0.07 eV below the conduction-band bottom."], "on_the_method": {"known_error": "This sort of defect wasn't checked systematically, but donors' levels deeper than 0.1 eV were 0.4 eV from measured ones on average, and anion vacancies' 0.6 eV; formation energies were 0.5 eV off for Schottky and Frenkel pairs, nearly all in halides, and a like calculation of neutral oxygen vacancies was 0.8 eV off."}}, "run_times": {"this_property": ["Our DFT code, r²SCAN single point (9 atoms, 49 k-points): 8 s on 4 vCPUs (AMD EPYC).", "Our DFT code, HSE06 single point with band energies (9 atoms, 32 k-points, bands at 1 k-point): 23 s on 16 vCPUs (AMD EPYC).", "Our DFT code, r²SCAN single point with band energies (9 atoms, 108 k-points, bands at 4 k-points): 10 s on 4 vCPUs (AMD EPYC).", "Our DFT code, r²SCAN DFPT Γ-point phonons, permittivity and Born charges with their ground state (9 atoms, 49 k-points, further k-points of its own for the field's response): 23 s on 16 vCPUs (AMD EPYC).", "pydefect, finite-size charge corrections, 37 runs: 2 to 3 s each on 4 vCPUs, summing to 90 s.", "Its runs, timed or not, include those on the perfect crystal, and any on an element, but not those behind its hull of competing phases."]}}